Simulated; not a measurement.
{"material": "NiAl(110) on Zr-ended SrZrO₃(101) (orthorhombic perovskite structure)", "family": "metal films on oxides and halides", "design": {"metal": "NiAl(110)", "substrate": "SrZrO3(101):Zr"}, "interface": "NiAl(110) on Zr-ended SrZrO₃(101) (orthorhombic perovskite structure)", "metal_structure": "caesium chloride", "model": "A clean film on a clean face, at 0 K. It is strained to a common cell with at least six of its atoms to a layer, and never to a smaller one or a multiple of that, even where the two lattices match, so it usually meets the face at many different sites. The work of adhesion is the work to part them, or twice the metal's surface energy if that is less. The contact angle follows from it by the Young–Dupré equation.", "method": "r²SCAN+rVV10 with PAW at 450 eV, in the DFT code. The learned potential PET-MAD searched for the face's reconstruction and the film's placing, and DFT relaxed the lowest that it found, with the ceramic's lower half held and the film's outer layers rigid. There is no dipole correction. Each material's crystal and surface energy, and an insulator's band edges, were calculated once beforehand, and aren't among this design's timed runs.", "check_against_measurements": {"summary": "The work of adhesion was compared with published wetting, mostly read at second hand (Harding 1970, Ogino 1973, Li 1992, Gladkikh 2015, and others). Nearly all is of liquid drops, whose works were divided by 0.78, the median ratio of the liquids' measured tensions to the calculated surface energies. On 46 pairs, changes were 0.73 J/m² off, against 0.84 for predicting none, but changes of substrate alone were no better than predicting none, and Fe, Co and Ni on silica came out about 1 J/m² too low. So the least change is supported only for a change of metal. A single contact angle, fitted to all pairs, does better, at 0.60. Pairs that reacted in the laboratory were left out, though some are allowed here, such as Ti on MgO. The angle was not scored, and the height and the barrier are unchecked. Three pairs that were found later, on Y₂O₃ and BaTiO₃, were missed by 0.4 to 0.6 J/m², and leave those figures nearly as they are. Only 16 of the listed crystals were compared, so the rest are unchecked, as are films of Sb, Bi and compounds.", "properties": {"work of adhesion": {"bar": "missed, with an error in a change of 0.73 J/m² where at most 0.45 was allowed, and 73% of signs right where 80% were needed", "least_change_taken_as_resolved": "0.8 J/m²"}}, "failed": {"a work of adhesion's change between two substrates": "an error in a change of 0.68 J/m², against a bar of 0.45 and 0.60 for predicting no change"}}, "warnings": ["This face's ending names its highest atoms, or an ionic crystal's highest cation, which needn't make up its whole outer plane.", "The film is perfectly ordered, and none of its elements is let gather at a face. Its contact angle is only formal."], "work_of_adhesion_J_per_m2": 1.47, "work_to_part_J_per_m2": 1.47, "work_to_part_before_sides_relax_J_per_m2": 2.14, "work_to_part_by_PET_MAD_J_per_m2": 1.04, "given_back_as_sides_relax_J_per_m2": {"film": 0.22, "ceramic": 0.45}, "contact_angle_degrees": 105, "metal_surface_energy_J_per_m2": 2.0, "ceramic_surface_energy_mean_of_both_faces_J_per_m2": 1.44, "first_layer_above_highest_ceramic_atom_angstrom": 2.09, "first_layer_to_nearest_ceramic_atom": {"Al–Sr": {"least_angstrom": 4.3, "mean_angstrom": 4.55, "film_atoms": 6, "film_atoms_near_the_least": 5, "near_means_within_angstrom": 0.35}, "Al–O": {"least_angstrom": 1.86, "mean_angstrom": 2.64, "film_atoms": 6, "film_atoms_near_the_least": 2, "near_means_within_angstrom": 0.35}, "Al–Zr": {"least_angstrom": 3.1, "mean_angstrom": 3.4, "film_atoms": 6, "film_atoms_near_the_least": 4, "near_means_within_angstrom": 0.35}, "Ni–Sr": {"least_angstrom": 4.59, "mean_angstrom": 5.01, "film_atoms": 6, "film_atoms_near_the_least": 2, "near_means_within_angstrom": 0.35}, "Ni–O": {"least_angstrom": 2.07, "mean_angstrom": 2.82, "film_atoms": 6, "film_atoms_near_the_least": 2, "near_means_within_angstrom": 0.35}, "Ni–Zr": {"least_angstrom": 2.77, "mean_angstrom": 2.9, "film_atoms": 6, "film_atoms_near_the_least": 6, "near_means_within_angstrom": 0.35}}, "in_the_top_angstrom_of_a_cell_of_the_bare_face": "8 O and 4 Zr", "area_angstrom2": 67.2, "film_principal_strains": [0.0131, -0.043], "angle_as_laid_between_film_shortest_in_plane_bond_and_face_shortest_repeat_degrees": 33.7, "k_mesh": [3, 3, 1], "electron_barrier_with_HSE06_edges_eV": 2.06, "ceramic_HSE06_gap_on_its_mesh_eV": 5.34, "barrier_range_over_the_middle_atoms_eV": 0.36, "barrier_definition": "The bulk's HSE06 conduction edge, lined up on the electrostatic potential at the slab's middle atoms, less the slab's r²SCAN+rVV10 Fermi level. The range is the span of those atoms' line-ups. That span is between single sites of a thin, relaxed slab, and isn't the mean's error. In 173 test designs the innermost atoms alone moved the mean by at most about 0.25 eV.", "bulk_HSE06_and_r2SCAN_edges_seconds_on_16_CPUs": 61, "crystals": ["SrZrO₃ is indexed in Pnma, with a = 5.824 Å, b = 8.187 Å, c = 5.776 Å, as DFT relaxed it. It started from the Crystallography Open Database's entry 1528398, which PET-MAD relaxed first.", "NiAl is indexed in Pm-3m, with a = 2.857 Å, as DFT relaxed it. It started from the Crystallography Open Database's entry 9008802, which PET-MAD relaxed first."], "structure_relaxed_by_PET_MAD": {"cell_angstrom": [[0.0, 8.187, 0.0], [-8.203, 0.0, 0.0], [0.0, 0.0, 25.778]], "elements": ["Sr", "Sr", "O", "O", "O", "O", "Sr", "Sr", "O", "O", "O", "O", "Zr", "Zr", "Zr", "Zr", "O", "O", "O", "O", "Sr", "Sr", "O", "O", "O", "O", "Sr", "Sr", "O", "O", "O", "O", "Zr", "Zr", "Zr", "Zr", "O", "O", "O", "O", "Al", "Al", "Al", "Al", "Al", "Al", "Ni", "Ni", "Ni", "Ni", "Ni", "Ni", "Al", "Al", "Al", "Al", "Al", "Al", "Ni", "Ni", "Ni", "Ni", "Ni", "Ni", "Al", "Al", "Al", "Al", "Al", "Al", "Ni", "Ni", "Ni", "Ni", "Ni", "Ni", "Al", "Al", "Al", "Al", "Al", "Al", "Ni", "Ni", "Ni", "Ni", "Ni", "Ni"], "positions_angstrom": [[-2.002, 6.142, 5.512], [-6.499, 6.141, 5.531], [-3.818, 3.743, 5.502], [-3.817, 0.35, 5.502], [-0.202, 4.5, 5.5], [-0.201, 7.784, 5.501], [-5.771, 2.047, 5.718], [-1.976, 2.047, 5.717], [-7.9, 2.047, 7.051], [-6.089, 4.44, 7.231], [-6.089, 7.843, 7.231], [-3.619, 6.141, 7.321], [-8.147, 0.014, 7.489], [-8.147, 4.08, 7.488], [-4.026, 8.182, 7.489], [-4.026, 4.1, 7.489], [-4.418, 2.047, 7.766], [-1.981, 3.769, 7.832], [-1.981, 0.325, 7.832], [-0.16, 6.141, 7.92], [-6.143, 6.139, 9.499], [-2.087, 6.14, 9.507], [-7.828, 3.726, 9.597], [-7.827, 0.368, 9.599], [-4.327, 4.422, 9.615], [-4.328, 7.86, 9.614], [-1.836, 2.048, 9.695], [-6.005, 2.046, 9.803], [-3.915, 2.047, 11.198], [-1.966, 4.205, 11.099], [-1.966, 8.079, 11.097], [-7.987, 6.14, 11.159], [-3.969, 8.215, 11.612], [-8.148, -0.074, 11.6], [-8.147, 4.165, 11.599], [-3.968, 4.064, 11.613], [0.037, 2.046, 11.954], [-6.073, 3.928, 11.865], [-6.073, 0.167, 11.864], [-4.292, 6.141, 11.968], [-2.083, 2.044, 14.146], [-2.002, 6.138, 14.152], [-4.739, 2.043, 14.159], [-4.7, 6.139, 13.798], [-7.623, 2.046, 13.775], [-7.53, 6.138, 14.14], [-0.69, 4.115, 14.294], [-0.689, -0.026, 14.295], [-3.378, 4.079, 14.304], [-3.378, 0.011, 14.304], [-6.14, 4.063, 13.956], [-6.143, 0.026, 13.956], [-2.035, 4.089, 16.272], [-2.035, -0.005, 16.272], [-4.808, 4.076, 16.18], [-4.807, 0.007, 16.179], [-7.471, 4.099, 16.173], [-7.471, -0.016, 16.174], [-0.642, 2.042, 16.162], [-0.653, 6.135, 16.257], [-3.416, 2.042, 16.262], [-3.436, 6.136, 16.172], [-6.183, 2.041, 16.123], [-6.098, 6.134, 16.122], [-2.037, 2.041, 18.257], [-2.037, 6.134, 18.257], [-4.771, 2.041, 18.257], [-4.771, 6.134, 18.257], [-7.506, 2.041, 18.257], [-7.506, 6.134, 18.257], [-0.67, 4.088, 18.257], [-0.67, -0.006, 18.257], [-3.404, 4.088, 18.257], [-3.404, -0.006, 18.257], [-6.138, 4.088, 18.257], [-6.138, -0.006, 18.257], [-2.037, 4.088, 20.278], [-2.037, -0.006, 20.278], [-4.771, 4.088, 20.278], [-4.771, -0.006, 20.278], [-7.506, 4.088, 20.278], [-7.506, -0.006, 20.278], [-0.67, 2.041, 20.278], [-0.67, 6.134, 20.278], [-3.404, 2.041, 20.278], [-3.404, 6.134, 20.278], [-6.138, 2.041, 20.278], [-6.138, 6.134, 20.278]]}, "structure_relaxed_by_DFT": {"cell_angstrom": [[0.0, 8.187, 0.0], [-8.203, 0.0, 0.0], [0.0, 0.0, 25.778]], "elements": ["Sr", "Sr", "O", "O", "O", "O", "Sr", "Sr", "O", "O", "O", "O", "Zr", "Zr", "Zr", "Zr", "O", "O", "O", "O", "Sr", "Sr", "O", "O", "O", "O", "Sr", "Sr", "O", "O", "O", "O", "Zr", "Zr", "Zr", "Zr", "O", "O", "O", "O", "Al", "Al", "Al", "Al", "Al", "Al", "Ni", "Ni", "Ni", "Ni", "Ni", "Ni", "Al", "Al", "Al", "Al", "Al", "Al", "Ni", "Ni", "Ni", "Ni", "Ni", "Ni", "Al", "Al", "Al", "Al", "Al", "Al", "Ni", "Ni", "Ni", "Ni", "Ni", "Ni", "Al", "Al", "Al", "Al", "Al", "Al", "Ni", "Ni", "Ni", "Ni", "Ni", "Ni"], "positions_angstrom": [[-2.002, 6.142, 5.512], [-6.499, 6.141, 5.531], [-3.818, 3.743, 5.502], [-3.817, 0.35, 5.502], [-0.202, 4.5, 5.5], [-0.201, 7.784, 5.501], [-5.771, 2.047, 5.718], [-1.976, 2.047, 5.717], [-7.9, 2.047, 7.051], [-6.089, 4.44, 7.231], [-6.089, 7.843, 7.231], [-3.619, 6.141, 7.321], [-8.147, 0.014, 7.489], [-8.147, 4.08, 7.488], [-4.026, 8.182, 7.489], [-4.026, 4.1, 7.489], [-4.418, 2.047, 7.766], [-1.981, 3.769, 7.832], [-1.981, 0.325, 7.832], [-0.16, 6.141, 7.92], [-6.158, 6.14, 9.488], [-2.1, 6.14, 9.487], [-7.818, 3.713, 9.59], [-7.818, 0.38, 9.591], [-4.34, 4.431, 9.606], [-4.34, 7.849, 9.606], [-1.842, 2.047, 9.677], [-5.998, 2.047, 9.801], [-3.924, 2.046, 11.233], [-1.968, 4.19, 11.058], [-1.968, 8.09, 11.057], [-7.986, 6.14, 11.184], [-3.964, 8.208, 11.591], [-8.161, -0.067, 11.575], [-8.161, 4.159, 11.574], [-3.964, 4.072, 11.591], [0.046, 2.046, 11.991], [-6.074, 3.947, 11.851], [-6.074, 0.145, 11.851], [-4.256, 6.14, 11.998], [-2.076, 2.045, 14.11], [-1.996, 6.139, 14.111], [-4.718, 2.045, 14.144], [-4.692, 6.139, 13.805], [-7.61, 2.046, 13.783], [-7.528, 6.139, 14.138], [-0.694, 4.116, 14.289], [-0.694, -0.025, 14.289], [-3.366, 4.076, 14.301], [-3.366, 0.015, 14.301], [-6.132, 4.064, 13.917], [-6.132, 0.028, 13.917], [-2.03, 4.092, 16.248], [-2.03, -0.003, 16.248], [-4.806, 4.085, 16.144], [-4.806, 0.004, 16.144], [-7.466, 4.097, 16.14], [-7.466, -0.009, 16.14], [-0.638, 2.045, 16.11], [-0.653, 6.138, 16.236], [-3.409, 2.045, 16.24], [-3.431, 6.138, 16.119], [-6.18, 2.044, 16.086], [-6.099, 6.138, 16.119], [-2.034, 2.043, 18.224], [-2.034, 6.136, 18.224], [-4.768, 2.043, 18.224], [-4.768, 6.136, 18.224], [-7.502, 2.043, 18.224], [-7.502, 6.136, 18.224], [-0.667, 4.09, 18.224], [-0.667, -0.004, 18.224], [-3.401, 4.09, 18.224], [-3.401, -0.004, 18.224], [-6.135, 4.09, 18.224], [-6.135, -0.004, 18.224], [-2.034, 4.09, 20.244], [-2.034, -0.004, 20.244], [-4.768, 4.09, 20.244], [-4.768, -0.004, 20.244], [-7.502, 4.09, 20.244], [-7.502, -0.004, 20.244], [-0.667, 2.043, 20.244], [-0.667, 6.136, 20.244], [-3.401, 2.043, 20.244], [-3.401, 6.136, 20.244], [-6.135, 2.043, 20.244], [-6.135, 6.136, 20.244]]}, "run_times": ["search of a film's placings with PET-MAD (88 atoms): 84 s on 16 vCPUs (AMD EPYC).", "r²SCAN+rVV10 relaxation of a slab, 5 runs (40 to 88 atoms): 40 to 201 s each on 16 vCPUs (AMD EPYC).", "r²SCAN+rVV10 levels of a slab (88 atoms): 69 s on 16 vCPUs (Intel Xeon)."]}